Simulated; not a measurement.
{"step": "Ta(NH2)Br3* → Ta(HBr)(NH)Br2*", "face": "ε-TaN(10-11)", "about": "Part of a network of reactions for the thermal atomic layer deposition of TaN on itself. The slab was cut from the crystal at rev-vdW-DF2's lattice (a = 5.210, c = 2.913 Å), and is 9.2 Å thick, with its lowest 58% of atoms held and N outermost. In rev-vdW-DF2 it had the lowest surface energy of 12 endings with the film's own formula, of 4 low-index faces that aren't polar, each in its smallest cell. In rev-vdW-DF2's tests of this slab with Cl, CO and an adatom, a finer k-mesh than the energies' moved an energy of adsorption by up to 0.02 eV (0.7%), a wider cell (where the site was the same) by 0.006 eV (0.3%), and more held layers by 0.03 eV (1.1%), where the percentages are of those energies' mean size. Vibrations are taken on a rigid slab, so by the reduced mass the stretch of a bond to one of its N, other than H's, can be a quarter or more too low. The film is taken to be this form of the crystal, though it may grow in another, or be amorphous.", "method": "Plane-wave PAW DFT in our DFT code. rev-vdW-DF2 made the structures and vibrations, from starts that learned potentials proposed, and r²SCAN+rVV10, optB88-vdW and RPBE are single points on those structures. optB88-vdW is close kin to rev-vdW-DF2, so their agreement shows little, and RPBE has no dispersion, so it binds large fragments too weakly. A star marks what is adsorbed. Each fragment is alone in its cell on a clean face, where a film that grows is crowded and rough. Energies are electronic, with no zero-point energy unless they say so. The slab is Ta48N48, with its lowest 56 atoms held, in a cell of 1.12 nm² by 25 Å, with a dipole correction. Its k-mesh is 2×2 shifted for structures and 3×3 shifted for energies, which are extrapolated from a Gaussian smearing of 0.2 eV. Each energy had a search for lower electronic states. rev-vdW-DF2's also tested for a magnet, and the other methods have spin only where it found one. Wavenumbers are with the slab held still, so by the reduced mass the stretch of a bond to one of its atoms is too low, by up to about half where that atom is much the lighter. Reactants and products are each at their lowest found, and apart, from runs that aren't among those timed here. Atoms count as bonded within 1.22 times the sum of their covalent radii plus 0.1 Å, and hollows of different stacking aren't told apart.", "search": "The learned potential PET-MAD began 36 scans and 80 guesses with the bonds half made, and refined the lowest, which it also tried at 24 other places. Another learned potential climbed from 32 copies of the lowest tops. DFT tried 1 of the lowest paths, and a lower one may exist. Moves between sites and conformers are taken to be faster than the step. One calculator jumped between all these structures, which is the likely cause of any warning on its trajectory's energy.", "known_errors": ["Against 15 barriers of small molecules on Ru, Rh, Ir and NiAl, derived from measurements (three are those of functionals that match molecular beams, one of them RPBE), the mean absolute error was 0.41 eV (46% of the mean size) in rev-vdW-DF2, 0.50 (55%) in r²SCAN+rVV10, 0.35 (39%) in optB88-vdW and 0.16 (18%) in RPBE. On average rev-vdW-DF2 put the 7 from the gas 0.56 eV (77%) too low, the 5 splittings on the surface 0.29 eV (31%) too low and the 3 recombinations 0.28 eV (22%) too high. In rev-vdW-DF2, 29 differences between them of over 0.2 eV (0.87 on average) were 58% off, and 86% had the right sign. So rev-vdW-DF2 missed our pass mark (0.2 eV and 25%, with differences under 50% off and 85% right in sign). RPBE met it. Trends between faces are barely tested. No measured case had a halogen, a precursor or a large ligand, or was on Mo or a silicide.", "In all 26 whole reactions that were checked against tabulated enthalpies (of metal halides, carbonyls and RuO₄), all four methods put the way from the gaseous precursor to the film too far uphill, by a mean 1.6 to 1.9 eV a molecule (47% to 57% of the mean size). Their spread doesn't show this error, and how it's shared among the steps is unknown.", "A random 162 steps were searched again on PET-MAD alone, about three times as hard and from another seed. In rev-vdW-DF2 its top was over 0.1 eV lower (about 14% of a typical barrier) in 24, and that much higher in 11. Only 10 of the lower ones were converged saddles that lead to the products, and those were at most 0.5 eV lower.", "As a test of the program alone, VASP made r²SCAN+rVV10 single points on the same structures for 1099 steps of smaller fragments without spin. Its barriers differed from our DFT code's by a mean 0.004 eV (0.6% of their mean size), and by at most 0.03."], "outcome": "On the lowest proposed path DFT couldn't converge this step's saddle, so the barrier is only an estimate, which may be too high or too low. The top is no stationary point: DFT relaxed it with its reacting coordinates held where PET-MAD's path was highest, and with springs on any other bond within the adsorbate that was about to part. ", "reaction_energy_eV": {"rev-vdW-DF2": 1.26, "r²SCAN+rVV10": 1.34, "optB88-vdW": 1.28, "RPBE": 0.86, "range": "0.48 eV, 41% of their mean size (0.08 eV without RPBE)", "signs": "agree"}, "in_rev-vdW-DF2": {"apart": {"Ta(NH2)Br3*": "Ta to 1 N and 4 Ta; Br to 1 Ta (×2); Br to 2 Ta; N to 1 Ta", "Ta(HBr)(NH)Br2*": "Ta to 1 N and 4 Ta; Br to 1 Ta; N to 2 Ta"}, "at_the_top": {"bonds_to_the_slab_Å": {"Ta1–N(s)": [2.1, 2.1], "Ta1–Ta(s)": [2.71, 3.09, 3.29, 3.48], "Br3–Ta(s)": [2.71], "Br4–Ta(s)": [2.84], "N5–Ta(s)": [2.03]}, "own_bonds_Å": {"Ta1–Br2": 2.88, "Ta1–Br3": 2.78, "Ta1–Br4": 2.67, "Ta1–N5": 2.09, "Br2–H6": 1.5, "N5–H7": 1.03}, "bader_charge_e": -0.39, "bader_charges_e": {"Ta1": 1.84, "Br2": -0.23, "Br3": -0.6, "Br4": -0.59, "N5": -1.39, "H6": 0.22, "H7": 0.37}, "work_function_eV": {"clean": 4.28, "with_it": 4.09}, "d_band_centre_of_the_bonded_atoms_when_clean_eV": 0.92, "largest_move_of_a_slab_atom_Å": 0.24, "wavenumbers_cm-1": "242i 36 37 57 62 78 91 111 114 122 144 163 169 199 436 508 531 629 904 1867 3331", "structure_Å": "Ta1 0.00 0.00 1.04; Br2 -0.17 -1.53 3.46; Br3 -2.42 1.06 1.90; Br4 1.16 2.21 1.98; N5 1.90 -0.86 1.20; H6 0.92 -1.77 2.45; H7 2.47 -0.85 2.06; Ta(s) -1.27 -0.22 -1.35; Ta(s) 0.64 2.39 -0.81; Ta(s) 0.63 -2.86 -0.85; N(s) 0.78 0.34 -0.89; Ta(s) 2.91 -0.30 -0.47; N(s) -0.86 -1.72 0.18; Ta(s) -2.45 2.35 -0.49"}}, "run_times": ["a search for a fragment's poses with the learned potential PET-MAD (103 atoms): 749 s on 16 vCPUs (AMD EPYC).", "a search for a step's saddles with the learned potential PET-MAD (103 atoms): 5,806 s on 16 vCPUs (Intel Xeon).", "rev-vdW-DF2 search for a saddle and its ends in our DFT code, with the learned potential PET-MAD choosing the steps, 2 runs (103 atoms): 2,516 to 2,833 s each on 16 vCPUs (Intel Xeon).", "rev-vdW-DF2 relaxation of a slab in our DFT code (96 atoms): 72 s on 16 vCPUs (AMD EPYC).", "rev-vdW-DF2 single point on a slab in our DFT code, with a search for lower electronic states, 3 runs (96 to 103 atoms): 51 to 1,028 s each on 16 vCPUs (AMD EPYC, Intel Xeon).", "r²SCAN+rVV10 single point on a slab in our DFT code, with a search for lower electronic states, 2 runs (96 to 103 atoms): 376 to 514 s each on 16 vCPUs (Intel Xeon).", "optB88-vdW single point on a slab in our DFT code, with a search for lower electronic states, 2 runs (96 to 103 atoms): 78 to 114 s each on 16 vCPUs (AMD EPYC).", "RPBE single point on a slab in our DFT code, with a search for lower electronic states, 2 runs (96 to 103 atoms): 150 to 153 s each on 16 vCPUs (Intel Xeon).", "searches for saddles and their ends with a learned potential, and not DFT (103 atoms): 33 s on one shared H100.", "rev-vdW-DF2 force constants of an adsorbate by finite differences in our DFT code, 2 runs (103 atoms): 470 to 609 s each on 16 vCPUs (AMD EPYC, Intel Xeon)."]}